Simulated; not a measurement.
{"layers_of": "P", "formula": "P", "series": "Only the coverage changes.", "face": "β-Mo₂N(001)", "about": "Part of a network of reactions for the thermal atomic layer deposition of Mo2N on itself. The slab was cut from the crystal at rev-vdW-DF2's lattice (a = 4.244, c = 7.987 Å), and is 10.3 Å thick, with its lowest 67% of atoms held and Mo and N outermost. In rev-vdW-DF2 it had the lowest surface energy of 12 endings with the film's own formula, of 8 low-index faces that aren't polar, each in its smallest cell. In rev-vdW-DF2's tests of this slab with Cl, CO and an adatom, a finer k-mesh than the energies' moved an energy of adsorption by up to 0.03 eV (1.3%), a wider cell (where the site was the same) by 0.01 eV (0.4%), and more held layers by 0.01 eV (0.6%), where the percentages are of those energies' mean size. In rev-vdW-DF2 3.5% of the bulk crystal's phonon modes are imaginary, down to 125i cm⁻¹, so it may distort, though this slab didn't. By that functional's static energies this ending would take up more N wherever the film is stable, so a lone fragment here binds to a face that would probably be partly covered. Vibrations are taken on a rigid slab, so by the reduced mass the stretch of a bond to one of its N, other than H's, can be a quarter or more too low. The film is taken to be this form of the crystal, though it may grow in another, or be amorphous.", "method": "Plane-wave PAW DFT in our DFT code. rev-vdW-DF2 made the structures and vibrations, from starts that learned potentials proposed, and r²SCAN+rVV10, optB88-vdW and RPBE are single points on those structures. optB88-vdW is close kin to rev-vdW-DF2, so their agreement shows little. RPBE has no dispersion, so it binds large fragments too weakly, to the slab and to each other. A star marks what is adsorbed. Energies are electronic, with no zero-point energy unless they say so. PET-MAD ran with D3 dispersion. The slab is Mo72N36, with its lowest 72 atoms held, in a cell of 1.08 nm² by 27.5 Å, with a dipole correction. Its k-mesh is 2×2 shifted for structures and 3×3 shifted for energies, which are extrapolated from a Gaussian smearing of 0.2 eV. Each energy had a search for lower electronic states. rev-vdW-DF2's also tested for a magnet, and the other methods have spin only where it found one. Each layer is the lowest that was found with every copy whole and touching the slab, and with no atom of the slab over about 1.8 Å from its site. It has to repeat with the cell, so an order that doesn't fit is missed. Copies may not come within bonding distance, of about 1.25 single bonds, except by metal, Si or B atoms, or as bare P. Nothing here tests a layer against breaking up, or against a compound of the film.", "known_errors": ["Against 9 binding energies of H, O and small molecules on Ru, Rh and Ir, derived from measurements, the mean absolute error was 0.33 eV (29% of the mean size) in rev-vdW-DF2, 0.49 (43%) in r²SCAN+rVV10, 0.33 (29%) in optB88-vdW and 0.29 (25%) in RPBE. In rev-vdW-DF2, all of them were too strong. RPBE's error is mostly that of NH₃ and two alkanes, which it binds too weakly or not at all. In rev-vdW-DF2, 7 differences between them of over 0.2 eV (0.61 on average) were 25% off, and 100% had the right sign. So rev-vdW-DF2 missed our pass mark (0.2 eV and 25%, with differences under 50% off and 85% right in sign). Trends between faces are barely tested. No measured case had a halogen, a precursor or a large ligand, or was on Mo or a compound.", "Against the 7 densest layers seen in vacuum on Ru and Rh, the mean absolute error was 0.10 of a layer (17% of the mean size) in rev-vdW-DF2, 0.14 (23%) in r²SCAN+rVV10, 0.10 (17%) in optB88-vdW and 0.08 (14%) in RPBE. Ours end where one more molecule binds by under 30 kT, partly at assumed temperatures, and Cl's and Br's were 56% and 31% too dense in rev-vdW-DF2, though slow sticking may limit the measured ones. Against 2 measured falls of binding with coverage on Ru, the mean absolute error was 0.18 eV (41% of the mean size) in rev-vdW-DF2, 0.15 (34%) in r²SCAN+rVV10, 0.18 (40%) in optB88-vdW and 0.07 (16%) in RPBE. So rev-vdW-DF2 met our pass mark (20% in the layers, and 0.2 eV and 50% in the falls). No measured case was of a large ligand, or on Mo or a compound.", "For 42 random fragments and faces, a search twice as long from another seed differed by 0.010 eV a copy on average over 216 counts (4% of their mean change with coverage), and 0.24 at worst, where no atom of the slab had moved by over 0.8 Å. Where one had, it was 0.037 eV a copy on average over 69 counts (11% of their mean change with coverage), and 0.23 at worst.", "In 54 random cases with no spin in the narrower cells, VASP's r²SCAN+rVV10 gave the changes in a copy's mean energy with coverage within 0.011 eV of this program's on average (2.4% of their mean size), and 0.05 eV at worst."], "search": "At each count the learned potential PET-MAD began 64 to 96 relaxations, of ordered and random arrangements and of changes to the lowest. Another learned potential also ranked the lowest, with short anneals. DFT relaxed up to 4 of each count, and a lower one may exist.", "reaction": "PH3(g) → P* + 1.5 H2(g)", "how_to_read": "A further copy's energy is the mean for those added since the row before. Structures have z from the clean slab's highest atom. Only the last listed copy vibrates, with everything else still, and it needn't be a typical one.", "clean_face_in_rev-vdW-DF2": {"sides_Å": [[12.0, 0.0], [-3.0, 9.0]], "repeats_of_its_smallest_cell": 6, "work_function_eV": 4.15, "highest_atoms_Å": "Mo 4.51 4.50 -2.17; Mo 7.51 1.50 -2.17; Mo -1.49 4.50 -2.17; Mo 1.51 1.50 -2.17; Mo 1.51 7.50 -2.16; Mo 7.51 7.50 -2.17; N 6.01 6.00 -2.27; N 9.01 3.00 -2.27; N 0.01 6.00 -2.27; N 3.01 3.00 -2.27; N 6.01 0.00 -2.26; N 0.01 0.00 -2.27; Mo 7.51 4.50 -2.06; Mo 10.51 1.50 -2.06; Mo 1.51 4.50 -2.06; Mo 4.51 1.50 -2.06; Mo 4.51 7.50 -2.06; Mo -1.49 7.50 -2.06; Mo 6.01 3.00 -0.35; Mo 9.01 0.00 -0.34; Mo 0.01 3.00 -0.35; Mo 3.01 0.00 -0.35; Mo 3.01 6.00 -0.34; Mo 9.01 6.00 -0.34; N 4.51 4.50 0.00; N 7.51 1.50 0.00; N -1.49 4.50 0.00; N 1.51 1.50 0.00; N 1.51 7.50 0.00; N 7.51 7.50 0.00; Mo 6.01 6.00 -0.27; Mo 9.01 3.00 -0.27; Mo 0.01 6.00 -0.27; Mo 3.01 3.00 -0.27; Mo 6.01 0.00 -0.27; Mo 0.01 0.00 -0.27"}, "layers": [{"copies": 1, "per_nm²": 0.9, "each_further_copy_eV": {"rev-vdW-DF2": -2.51, "r²SCAN+rVV10": -2.6, "optB88-vdW": -2.43, "RPBE": -2.02, "range": "0.58 eV, 24% of their mean size (0.17 eV without RPBE)", "signs": "agree"}, "in_rev-vdW-DF2": {"copies_by_their_bonds": {"P to 4 Mo": 1}, "bonds_to_the_slab_Å": {"P–Mo": "2.50 to 2.52"}, "mean_bader_charge_e": -0.74, "work_function_eV": 4.43, "largest_move_of_a_slab_atom_Å": 0.11, "the_last_copy's_wavenumbers_cm-1": "209 262 270", "structure_Å": "P 4.51 1.50 1.21"}}, {"copies": 4, "per_nm²": 3.7, "each_further_copy_eV": {"rev-vdW-DF2": -2.21, "r²SCAN+rVV10": -2.28, "optB88-vdW": -2.13, "RPBE": -1.69, "range": "0.59 eV, 28% of their mean size (0.15 eV without RPBE)", "signs": "agree"}, "mean_of_all_copies_eV": {"rev-vdW-DF2": -2.29, "r²SCAN+rVV10": -2.36, "optB88-vdW": -2.21, "RPBE": -1.77}, "in_rev-vdW-DF2": {"copies_by_their_bonds": {"P to 4 Mo": 4}, "bonds_to_the_slab_Å": {"P–Mo": "2.46 to 2.54"}, "to_the_nearest_other_copy_Å": "4.20 to 4.24", "mean_bader_charge_e": -0.68, "work_function_eV": 4.96, "largest_move_of_a_slab_atom_Å": 0.16, "the_last_copy's_wavenumbers_cm-1": "217 258 267", "structure_Å": "P -1.49 7.50 1.22; P 4.54 1.47 1.16; P 7.49 4.53 1.16; P 4.51 7.50 1.20"}}, {"copies": 6, "per_nm²": 5.6, "each_further_copy_eV": {"rev-vdW-DF2": -1.55, "r²SCAN+rVV10": -1.49, "optB88-vdW": -1.48, "RPBE": -1.01, "range": "0.54 eV, 39% of their mean size (0.07 eV without RPBE)", "signs": "agree"}, "mean_of_all_copies_eV": {"rev-vdW-DF2": -2.04, "r²SCAN+rVV10": -2.07, "optB88-vdW": -1.96, "RPBE": -1.52}, "in_rev-vdW-DF2": {"copies_by_their_bonds": {"P to 4 Mo": 6}, "bonds_to_the_slab_Å": {"P–Mo": "2.51 to 2.52"}, "to_the_nearest_other_copy_Å": "4.24", "mean_bader_charge_e": -0.65, "work_function_eV": 5.15, "largest_move_of_a_slab_atom_Å": 0.13, "the_last_copy's_wavenumbers_cm-1": "222 232 257", "structure_Å": "P -1.49 7.50 1.14; P 4.51 7.50 1.14; P 1.51 4.50 1.14; P 7.51 4.50 1.14; P 1.51 10.50 1.14; P 7.51 10.50 1.14"}}, {"copies": 10, "per_nm²": 9.3, "each_further_copy_eV": {"rev-vdW-DF2": -0.3, "r²SCAN+rVV10": -0.32, "optB88-vdW": -0.26, "RPBE": 0.18, "range": "0.50 eV, 189% of their mean size (0.06 eV without RPBE)", "signs": "differ, but only by RPBE's"}, "mean_of_all_copies_eV": {"rev-vdW-DF2": -1.35, "r²SCAN+rVV10": -1.37, "optB88-vdW": -1.28, "RPBE": -0.84}, "in_rev-vdW-DF2": {"copies_by_their_bonds": {"P to 2 Mo": 4, "P to 4 Mo": 4, "P to 5 Mo": 2}, "bonds_to_the_slab_Å": {"P–Mo": "2.44 to 2.99"}, "to_the_nearest_other_copy_Å": "2.11 to 3.36", "contacts_of_bonding_length_between_copies": {"P–P": 4}, "mean_bader_charge_e": -0.4, "work_function_eV": 5.13, "largest_move_of_a_slab_atom_Å": 0.45, "the_last_copy_is_bonded": "P to 2 Mo", "the_last_copy's_wavenumbers_cm-1": "185 231 387", "structure_Å": "P -1.49 7.50 0.88; P 4.51 7.50 0.87; P 3.16 4.68 2.09; P 9.17 4.68 2.09; P 1.21 4.48 1.30; P 7.21 4.48 1.30; P 10.81 1.52 1.30; P 4.81 1.52 1.30; P -0.14 10.33 2.09; P 5.86 10.33 2.09"}}, {"copies": 14, "per_nm²": 13.0, "each_further_copy_eV": {"rev-vdW-DF2": -0.07, "r²SCAN+rVV10": 0.07, "optB88-vdW": 0.01, "RPBE": 0.36, "range": "0.43 eV, 337% of their mean size (0.14 eV without RPBE)", "signs": "differ"}, "mean_of_all_copies_eV": {"rev-vdW-DF2": -0.98, "r²SCAN+rVV10": -0.96, "optB88-vdW": -0.91, "RPBE": -0.5}, "in_rev-vdW-DF2": {"copies_by_their_bonds": {"P to 1 Mo": 6, "P to 4 Mo": 6, "P to 2 Mo": 2}, "bonds_to_the_slab_Å": {"P–Mo": "2.39 to 2.75"}, "to_the_nearest_other_copy_Å": "2.08 to 2.26", "contacts_of_bonding_length_between_copies": {"P–P": 14}, "mean_bader_charge_e": -0.26, "work_function_eV": 5.0, "largest_move_of_a_slab_atom_Å": 0.39, "the_last_copy_is_bonded": "P to 2 Mo", "the_last_copy's_wavenumbers_cm-1": "162 212 400", "structure_Å": "P 2.49 3.39 2.53; P 8.50 3.39 2.53; P -0.20 0.61 2.50; P 5.80 0.61 2.50; P 4.18 7.42 1.23; P -1.82 7.42 1.23; P 10.44 1.39 1.02; P 4.44 1.39 1.02; P 7.62 4.70 1.07; P 1.62 4.70 1.07; P 6.31 2.81 2.47; P 0.31 2.81 2.47; P 0.11 7.52 2.01; P 6.11 7.52 2.01"}}, {"copies": 18, "per_nm²": 16.7, "each_further_copy_eV": {"rev-vdW-DF2": 0.06, "r²SCAN+rVV10": 0.22, "optB88-vdW": 0.2, "RPBE": 0.56, "range": "0.50 eV, 192% of their mean size (0.16 eV without RPBE)", "signs": "agree"}, "mean_of_all_copies_eV": {"rev-vdW-DF2": -0.75, "r²SCAN+rVV10": -0.7, "optB88-vdW": -0.67, "RPBE": -0.26}, "in_rev-vdW-DF2": {"copies_by_their_bonds": {"P to 1 Mo": 12, "P to 4 Mo": 6}, "bonds_to_the_slab_Å": {"P–Mo": "2.38 to 2.62"}, "to_the_nearest_other_copy_Å": "2.18 to 2.27", "contacts_of_bonding_length_between_copies": {"P–P": 32}, "mean_bader_charge_e": -0.2, "work_function_eV": 5.11, "largest_move_of_a_slab_atom_Å": 0.27, "the_last_copy_is_bonded": "P to 1 Mo", "the_last_copy's_wavenumbers_cm-1": "219 235 281", "structure_Å": "P 11.72 -0.07 2.45; P 10.63 1.52 1.19; P 4.47 7.46 1.06; P 9.38 3.39 2.46; P -0.37 3.14 2.42; P 5.72 -0.07 2.45; P 8.85 5.61 2.38; P 5.63 3.14 2.42; P 7.45 4.59 1.06; P -1.54 7.46 1.06; P 2.84 5.61 2.38; P 4.63 1.52 1.19; P 0.46 8.66 2.47; P -0.13 6.44 2.38; P 3.38 3.39 2.46; P 1.45 4.59 1.06; P 5.88 6.44 2.38; P 6.47 8.66 2.47"}}, {"copies": 20, "per_nm²": 18.5, "each_further_copy_eV": {"rev-vdW-DF2": 0.18, "r²SCAN+rVV10": 0.21, "optB88-vdW": 0.22, "RPBE": 0.7, "range": "0.52 eV, 159% of their mean size (0.04 eV without RPBE)", "signs": "agree"}, "mean_of_all_copies_eV": {"rev-vdW-DF2": -0.66, "r²SCAN+rVV10": -0.61, "optB88-vdW": -0.58, "RPBE": -0.17}, "in_rev-vdW-DF2": {"copies_by_their_bonds": {"P to 1 Mo": 14, "P to 4 Mo": 4, "P to 5 Mo": 2}, "bonds_to_the_slab_Å": {"P–Mo": "2.35 to 3.07"}, "to_the_nearest_other_copy_Å": "2.16 to 2.23", "contacts_of_bonding_length_between_copies": {"P–P": 30}, "mean_bader_charge_e": -0.19, "work_function_eV": 4.76, "largest_move_of_a_slab_atom_Å": 0.74, "the_last_copy_is_bonded": "P to 1 Mo", "the_last_copy's_wavenumbers_cm-1": "171 247 331", "structure_Å": "P 7.34 4.53 1.08; P 1.34 4.53 1.07; P 6.33 9.05 2.42; P 0.33 9.05 2.41; P 10.71 1.32 1.31; P 4.71 1.33 1.30; P 2.32 2.03 2.68; P 8.32 2.03 2.69; P -0.23 2.89 2.40; P 5.77 2.89 2.40; P 6.52 5.92 2.52; P 0.52 5.91 2.51; P 2.70 6.35 2.33; P 8.71 6.35 2.34; P -1.44 7.55 0.88; P 4.56 7.55 0.88; P 9.73 3.74 2.80; P 3.72 3.74 2.79; P 0.31 -0.51 2.40; P 6.31 -0.50 2.40"}}], "denser_layers": "With 22 copies DFT's relaxations left no such layer: a copy rose out of contact with the slab (7 starts). So the last row is where the search ended, and a real layer may saturate before or after it.", "whether_the_methods_agree_on_further_copies": {"margin_eV": 0.05, "on_each_member's_sign": {"agree": 5, "disagree": 2}, "on_each_pair's_order": {"agree": 20, "disagree": 0, "too_close_to_tell": 1}}, "run_times": ["a search for a fragment's layers with the learned potential PET-MAD (132 atoms): 2,879 s on 16 vCPUs (Intel Xeon).", "anneals by molecular dynamics, and relaxations with a learned potential, and not DFT, 10 runs (109 to 132 atoms): 117 to 180 s each on one shared H100.", "relaxations with a learned potential, and not DFT, 10 runs (109 to 132 atoms): 1 to 4 s each on one shared H100.", "rev-vdW-DF2 relaxation of a slab in our DFT code, 39 runs (108 to 132 atoms): 56 to 1,723 s each on 16 vCPUs (AMD EPYC, Intel Xeon).", "rev-vdW-DF2 single point on a slab in our DFT code, with a search for lower electronic states, 9 runs (108 to 128 atoms): 31 to 1,487 s each on 16 vCPUs (AMD EPYC, Intel Xeon).", "r²SCAN+rVV10 single point on a slab in our DFT code, with a search for lower electronic states, 8 runs (108 to 128 atoms): 200 to 448 s each on 16 vCPUs (AMD EPYC, Intel Xeon).", "optB88-vdW single point on a slab in our DFT code, with a search for lower electronic states, 8 runs (108 to 128 atoms): 66 to 125 s each on 16 vCPUs (AMD EPYC, Intel Xeon).", "RPBE single point on a slab in our DFT code, with a search for lower electronic states, 8 runs (108 to 128 atoms): 54 to 134 s each on 16 vCPUs (AMD EPYC, Intel Xeon).", "rev-vdW-DF2 force constants of an adsorbate by finite differences in our DFT code, 7 runs (109 to 128 atoms): 112 to 178 s each on 16 vCPUs (AMD EPYC)."]}